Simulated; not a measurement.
{"formula": "MgSeO4", "space_group": "Pnma", "property": "point defect", "of": {"defect": "interstitial Li"}, "method": {"name": "r²SCAN supercell at one k-point, searched from several starting structures in PBEsol, corrected for its size, and set against HSE06's band edges", "program": "VASP 6.6.1, with our DFT code for the band edges and the permittivity, and pydefect 0.10.1 for the correction"}, "notes": ["Charges from +1 to −1 were calculated, in a supercell of 96 atoms whose images lie 11.3 Å apart. There, at one mean-value k-point, away from Γ, VASP relaxed eight defect structures with PBEsol, and then, with r²SCAN, the best at each charge that the defect held. A relaxation stops, often at its first step in the second functional, once it is predicted to gain under 4 meV more in the first or 8 meV in the second, and that gain is counted. One that runs out of steps may have up to 50 meV left. The size correction (after Kumagai and Oba) uses a static permittivity of 7.2 to 8.5 by axis.", "Only its likeliest places were calculated, so a lower one may have been missed. Only the nearest neighbours are listed, so longer bonds may be left out. HSE06 often makes so wide a gap too narrow, by a few tenths of an eV or, in the widest, by over 2 eV, so levels may lie further from one edge or both than is given, and one just inside the true gap may be missed. The edges' error also passes into the formation energies of charged states, and of those with a shallow or localised carrier.", "The remaining notes are on the crystal's structure and ground state.", "The gap in r²SCAN is typically 20 to 30% too narrow, by our tests."], "caution": "Some of these results are doubtful; see the notes after them.", "structure": {"cell": {"a": 9.035, "b": 6.712, "c": 4.918}, "sites": [["Mg", "4a", 0, 0, 0], ["Se", "4c", 0.1808, 0.25, 0.4756], ["O", "4c", 0.1219, 0.25, 0.7941], ["O", "4c", 0.3644, 0.25, 0.4444], ["O", "8d", 0.1247, 0.0467, 0.3281]], "relaxed_in": "r²SCAN", "starting_structure": "a calculated one from the Materials Project"}, "values": {"host_band_gap_eV": 5.63, "stable_charges": [1], "further_charges_may_be_stable": true, "transition_levels": [], "formation_energy_with_fermi_level_at_valence_band_top_eV": {"+1": -2.41}, "formation_energy_with_fermi_level_in_mid_gap_eV": 0.4, "growth_for_these_energies": {"chemical_potentials_from_elements_at_0_K_eV": {"Li": -3.55}, "in_equilibrium_with": ["solid MgSeO₃ (structure by analogy)", "solid MgO from the Materials Project", "solid Li₂SeO₄ from the Materials Project"]}}, "ground_state": {"method": "r²SCAN", "program": "our DFT code", "energy_above_hull_meV_per_atom": 0, "magnetic_order": "none"}, "notes_on_the_results": {"notes": ["Aligned by the mean electrostatic potential, HSE06's valence-band top lies 0.87 eV below r²SCAN's, and its conduction-band bottom 0.48 eV above r²SCAN's, whose gap is 4.27 eV with the supercell's settings. Unless it is said below, a deep level stays put while those edges move, so its depth changes by that edge's shift.", "At a charge of +1, it has 4 O at 2.05 to 2.24 Å. At a charge of −1, it has 3 O at 1.87 to 2.13 Å, and one O atom has moved 1.3 Å off its site.", "By these energies the crystal can't form from O₂ at 1000 K and 1 bar (−1.10 eV for O), so the growth that needs the least of that gas is taken, whether or not it is the best. From its element at 0 K, whatever else that would form, it costs 3.55 eV less.", "The following capture's numbers are only for information, and aren't settled, since the energy of one of its two charges isn't. At a charge of −1 the defect can capture a hole from the valence-band top, which frees 3.90 eV. The atoms then move, by 6.4 amu^½ Å in mass-weighted distance, and give 2.40 eV to phonons, so the emission peaks at 1.51 eV. Of that relaxation, 0.37 eV is the correction for the cell's size, mostly for the ions' polarisation beyond it. The motion and its forces are only those within the cell. By the forces that set off that motion, the phonons' mean energy is 26 meV, and so the Huang–Rhys factor is 94. That makes the band 0.58 eV wide at half its height in the cold, and 0.86 eV at 300 K. The two states' parabolas cross 0.24 eV up, which is the classical barrier to capture without light. Any error in HSE06's gap passes into these energies. This capture is at the level (0/−1), 3.90 eV above the valence-band top and 1.72 eV below the conduction-band bottom. That isn't among the levels above, since the state at a charge of 0 misses being stable by 0.05 eV where it comes nearest. In that state, with one unpaired electron and 86% of the atoms' spin on two O and one Se, it has 4 O at 1.90 to 2.11 Å.", "At a charge of −1 the defect has more electrons than its kind usually holds. The extra electrons may be trapped on the host's atoms beside it, and no run shows whether they would be lower if trapped far away.", "A charge more negative than 0 would be unusual for this defect, and isn't counted. Whether a charge more negative than +1 is stable isn't known, since that turns on an energy that this method can't give.", "These numbers aren't settled, and are only for information. With the Fermi level at the valence-band top, the formation energy came out at 1.60 eV at a charge of 0 and 5.50 eV at −1. Counted from the valence-band top, the runs put the level (+1/−1) at 3.96 eV.", "With the Fermi level less than 2.41 eV above the valence-band top its energy is below zero, so it would form until it had pushed the Fermi level back.", "Another form of this crystal is 2 meV per atom lower, so this one may be unstable to a distortion that this supercell can't hold."], "on_the_method": {"known_error": "This sort of defect wasn't checked systematically, but donors' levels deeper than 0.1 eV were 0.4 eV from measured ones on average, and anion vacancies' 0.6 eV; formation energies were 0.5 eV off for Schottky and Frenkel pairs, nearly all in halides, and a like calculation of neutral oxygen vacancies was 0.8 eV off."}}, "run_times": {"this_property": ["Our DFT code, r²SCAN single point (24 atoms, 36 k-points): 13 s on 4 vCPUs (AMD EPYC).", "Our DFT code, HSE06 single point with band energies (24 atoms, 16 k-points, bands at 2 k-points): 80 s on 16 vCPUs (AMD EPYC).", "Our DFT code, r²SCAN single point with band energies (24 atoms, 90 k-points, bands at 4 k-points): 21 s on 4 vCPUs (AMD EPYC).", "Our DFT code, r²SCAN DFPT Γ-point phonons, permittivity and Born charges with their ground state (24 atoms, 36 k-points, further k-points of its own for the field's response): 57 s on 16 vCPUs (AMD EPYC).", "pydefect, finite-size charge corrections, 9 runs: 3 to 4 s each on 4 vCPUs (AMD EPYC), summing to 29 s.", "Its runs, timed or not, include those on the perfect crystal, and any on an element, but not those behind its hull of competing phases."]}}